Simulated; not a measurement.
{"formula": "NiIrO4", "space_group": "P2/c", "property": "refractive index and optical absorption", "method": {"name": "r²SCAN+U by independent particles, moved to HSE06's gap, without excitons, local fields, phonons or spin–orbit coupling", "program": "dft", "known_error": "We have no test on magnets, and in our tests on 54 other crystals with direct gaps over 1.2 eV, it missed the refractive index measured below the gap by 3% on average."}, "notes": ["Spin–orbit coupling, which is left out, may change the gap and this spectrum.", "The onsets share the error of HSE06's gap. In our tests on 44 magnetic insulators of 3d metals, HSE06 missed the measured gap, mostly an edge of absorption, by 0.7 eV on average, and was usually too wide.", "The remaining notes are on the crystal's structure and ground state.", "The ground state's two gaps alone don't show whether spin–orbit coupling has inverted the bands.", "The magnetic orders were compared without spin–orbit coupling, which is strong on Ir, and can change which is lowest.", "r²SCAN+U can choose the wrong magnetic order, or give one to a crystal that really has none."], "caution": "Some of these results are doubtful; see the notes after them.", "values": {"refractive_index_at_long_wavelengths": 3.5, "electronic_permittivity": 12.3, "refractive_index_at_589_nm": 4.03, "refractive_index_at_589_nm_by_polarisation": {"at 23° from a": 4.01, "along b": 3.74, "at 24° from c": 4.42}, "birefringence_at_long_wavelengths": 0.125, "birefringence_at_589_nm": 0.683, "abbe_number": null, "onset_of_direct_absorption_at_1_per_μm_eV": 1.27, "onset_above_band_gap_eV": 0.21, "onset_of_direct_absorption_at_10_per_μm_eV": 1.57, "direct_absorption_at_589_nm_per_μm": 37, "efficiency_of_an_ideal_solar_cell_0.5_μm_thick_by_direct_absorption_percent": 25.7}, "structure": {"cell": {"a": 4.424, "b": 5.559, "c": 5.026, "beta": 91.23}, "sites": [["Ni", "2e", 0, 0.1499, 0.25], ["Ir", "2f", 0.5, 0.6599, 0.25], ["O", "4g", 0.2407, 0.1172, 0.5914], ["O", "4g", 0.2712, 0.3916, 0.0707]], "relaxed_in": "r²SCAN+U (U = 2.4 eV on Ni)", "starting_structure": "a calculated one from the Open Quantum Materials Database"}, "ground_state": {"method": "r²SCAN+U", "program": "dft", "energy_above_hull_meV_per_atom": 39, "magnetic_order": "antiferromagnetic"}, "notes_on_the_results": {"notes": ["Every transition is moved up by 1.06 eV, which makes the least direct gap 1.25 eV, as in HSE06. The band gap in HSE06 is 1.06 eV, and without phonons nothing is absorbed between the two.", "The transition across r²SCAN+U's least direct gap is forbidden or nearly so: its Kane energy 2|p|²/m is under 0.01 eV. No transition at that point up to 3.0 eV higher has a mean Kane energy of 1 eV.", "Some polarisation reaches 1 per μm at 1.25 eV, and at 1.37 eV all of them do, a spread of 0.12 eV. The first polarisation lies along b and the last at 10° from c, 90° apart.", "Up to 8 eV, the mean ε₂, smoothed by 0.1 eV, has a peak of 16 at 2.2 eV.", "Light of 589 nm lies above the direct gap, so the index there is the real part of a complex one, which we haven't tested and which can change fast with the wavelength. The mean index doesn't rise from 656 nm to 486, where it is 4.06 and 2.91, so it has no Abbe number.", "Sunlight (AM1.5G) offers 45.3 mA/cm² above the band gap of 1.06 eV, of which a film 500 nm thick on a mirror, with no reflection at its front, absorbs 36.7 by direct transitions. With only the radiative loss of a perfect absorber with that gap, a film's efficiency would be 25.7%. That is as uncertain as the absorption near the edge.", "The shift exceeds the gap that it corrects, so the strength of the absorption near the edge is uncertain. Where that absorption is strong, the index is uncertain too, even at long wavelengths. In a magnet one shift for all transitions is crude, and those within an ion's own shell, which colour many such crystals, are missing. If p, d or f levels of Ir form a band edge, spin–orbit coupling mixes them, which can brighten a weak or forbidden transition, though not one that parity forbids, and can shrink the spread between polarisations.", "HSE06 can hold up moments and open a false gap in a compound of a 4d or 5d metal that is really a metal, as many ruthenates and molybdates are.", "The remaining notes are on the crystal's structure and ground state.", "The crystal's relaxation began in space group P-1 with 12 atoms in the primitive cell, and ended within 0.03 Å of the higher symmetry of space group P2/c.", "The crystal lies 39 meV per atom above another structure of this formula, one from OQMD in space group Cmmm.", "The crystal has moments on Ir, which has no U, and in our tests on such compounds so narrow a gap in r²SCAN+U was typically a seventh of HSE06's."]}, "run_times": {"this_property": ["HSE06 single point with band energies (24 atoms, 30 k-points, bands at 12 k-points, spin-polarised): 53 s on 16 vCPUs (AMD EPYC).", "r²SCAN+U single point with independent-particle optics (24 atoms, 160 k-points, 40-point k-mesh for the optics, 218 bands, k·p interpolation between the k-points, spin-polarised): 2.1 min on 16 vCPUs (AMD EPYC).", "r²SCAN+U single point with independent-particle optics (24 atoms, 160 k-points, 1 k-point for the optics, 68 empty bands, spin-polarised): 48 s on 16 vCPUs (AMD EPYC).", "Together these used 60 vCPU-minutes."]}}